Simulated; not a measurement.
{"formula": "CaSiO3", "space_group": "P-1", "property": "point defect", "of": {"defect": "interstitial Si"}, "method": {"name": "r²SCAN supercell at one k-point, searched from several starting structures in PBEsol, corrected for its size, and set against HSE06's band edges, with the energies of the states that are stable or nearly so from a larger supercell of 180 atoms", "program": "VASP 6.6.1, with our DFT code for the band edges and the permittivity, and pydefect 0.10.1 for the correction", "known_error": "This sort of defect wasn't checked systematically, but donors' levels deeper than 0.1 eV were 0.4 eV from measured ones on average, and anion vacancies' 0.6 eV; formation energies were 0.5 eV off for Schottky and Frenkel pairs, nearly all in halides, and a like calculation of neutral oxygen vacancies was 0.8 eV off; those tests had no larger supercell."}, "notes": ["Charges from +4 to −2 were calculated, in a supercell of 90 atoms whose images lie 10.5 Å apart. There, at one mean-value k-point, away from Γ, VASP relaxed 143 defect structures with PBEsol, and then, with r²SCAN, the best at each charge that the defect held. A relaxation stops, often at its first step in the second functional, once it is predicted to gain under 4 meV more in the first or 8 meV in the second, and that gain is counted. One that runs out of steps may have up to 50 meV left. The size correction (after Kumagai and Oba) uses a static permittivity of 7.9 to 9.8 by axis.", "The remaining notes are on the crystal's structure and ground state.", "A real form can lie above another if it is made at high pressure or temperature. DFT can also misrank two forms, as r²SCAN puts rutile above anatase, and hcp Co above bcc.", "The gap in r²SCAN is typically 20 to 30% too narrow, by our tests."], "values": {"host_band_gap_eV": 6.59, "stable_charges": [4, 2, 0, -1, -2], "transition_levels": [{"charges": "+4/+2", "above_valence_band_eV": 2.88, "below_conduction_band_eV": 3.72}, {"charges": "+2/0", "above_valence_band_eV": 4.58, "below_conduction_band_eV": 2.02}, {"charges": "0/-1", "above_valence_band_eV": 4.75, "below_conduction_band_eV": 1.84}, {"charges": "-1/-2", "above_valence_band_eV": 4.95, "below_conduction_band_eV": 1.64}], "formation_energy_with_fermi_level_at_valence_band_top_eV": {"+4": -9.87, "+3": -6.3, "+2": -4.12, "+1": 0.94, "0": 5.04, "-1": 9.79, "-2": 14.75}, "formation_energy_with_fermi_level_in_mid_gap_eV": 2.48, "growth_for_these_energies": {"favours_the_defect": "most", "chemical_potentials_from_elements_at_0_K_eV": {"Si": 0.0}, "in_equilibrium_with": ["elemental Si"]}, "opposite_growth": {"chemical_potentials_from_elements_at_0_K_eV": {"Si": -7.07}, "in_equilibrium_with": ["O₂ gas at 1000 K and 1 bar", "solid Ca₃Si₂O₇ from the Materials Project"], "adds_to_formation_energy_eV": 7.07}, "unpaired_electrons": {"+4": 0, "+2": 0, "0": 0, "-1": 1, "-2": 0}, "capture_of_a_carrier": {"charge_before": 0, "captures": "hole", "zero_phonon_line_eV": 4.1, "relaxation_energy_eV": 1.73, "mean_phonon_energy_meV": 58, "huang_rhys_factor": null, "classical_barrier_to_nonradiative_capture_eV": 0.82, "emission_peak_if_radiative_eV": 2.38, "emission_width_at_300_K_eV": 0.83}}, "structure": {"cell": {"a": 6.654, "b": 6.696, "c": 9.274, "alpha": 69.76, "beta": 83.46, "gamma": 75.98}, "sites": [["Ca", "2i", 0.074, 0.4217, 0.3353], ["Ca", "2i", 0.2378, 0.2553, 0.0006], ["Ca", "2i", 0.4098, 0.768, 0.3525], ["Si", "2i", 0.0432, 0.0218, 0.6986], ["Si", "2i", 0.2704, 0.7737, 0.9844], ["Si", "2i", 0.3929, 0.6609, 0.7063], ["O", "2i", 0.0428, 0.7306, 0.4037], ["O", "2i", 0.1282, 0.6002, 0.0602], ["O", "2i", 0.1367, 0.0044, 0.8627], ["O", "2i", 0.1394, 0.1107, 0.2641], ["O", "2i", 0.2454, 0.9011, 0.6133], ["O", "2i", 0.2677, 0.471, 0.7432], ["O", "2i", 0.3858, 0.8434, 0.0947], ["O", "2i", 0.4124, 0.3836, 0.4058], ["O", "2i", 0.4537, 0.6899, 0.8648]], "relaxed_in": "r²SCAN", "starting_structure": "a measured one from the Crystallography Open Database"}, "ground_state": {"method": "r²SCAN", "program": "our DFT code", "energy_above_hull_meV_per_atom": 14, "magnetic_order": "none"}, "notes_on_the_results": {"notes": ["Aligned by the mean electrostatic potential, HSE06's valence-band top lies 0.81 eV below r²SCAN's, and its conduction-band bottom 0.24 eV above r²SCAN's, whose gap is 5.55 eV with the supercell's settings. Unless it is said below, a deep level stays put while those edges move, so its depth changes by that edge's shift.", "With r²SCAN, VASP also relaxed the states that are stable or nearly so in a larger supercell, of 180 atoms whose images lie 13.3 Å apart, and corrected them likewise. That changed their energies by −0.33 eV at +4, −0.25 eV at +3, −0.09 eV at +2, +0.01 eV at +1, +0.11 eV at 0, −0.01 eV at −1 and −0.18 eV at −2. The results include those changes, while the structures, the relaxation that follows a capture and any other state's energy are the first cell's. Counting from the valence-band top, the first cell alone gave (+4/+2) at 2.76 eV; (+2/0) at 4.48 eV; (0/−1) at 4.88 eV; (−1/−2) at 5.11 eV. A still larger cell might move (+4/+2), (+2/0), (0/−1) and (−1/−2) by up to as much again, either way.", "The level (+4/+2) takes more than one electron at once (negative U), and there the charge +3 lies 0.70 eV higher. The level (+2/0) takes more than one electron at once (negative U), and there the charge +1 lies 0.47 eV higher.", "At a charge of +2, it has 3 O at 1.68 to 1.81 Å, and one Ca atom has moved 1.8 Å away from it. At a charge of +4, it has 4 O at 1.63 Å, and 2 Ca atoms have moved 0.7 to 1.0 Å away from it. At a charge of 0, it has 2 O at 1.74 to 1.83 Å, and one O atom has moved 1.2 Å away from it. At a charge of −1, with one unpaired electron and 53% of the atoms' spin on one Si, it has 1 O at 1.68 Å, and one O atom has moved 1.4 Å off its site. At a charge of −2, it has 1 O at 1.66 Å, and one O atom has moved 2.0 Å off its site.", "At a charge of 0 the defect can capture a hole from the valence-band top, which frees 4.10 eV. The atoms then move, by 12.9 amu^½ Å in mass-weighted distance, and give 1.73 eV to phonons, so the emission peaks at 2.38 eV. Of that relaxation, 0.46 eV is the correction for the cell's size, mostly for the ions' polarisation beyond it. The motion and its forces are only those within the cell. By the forces that set off that motion, the phonons' mean energy is 58 meV, and so the Huang–Rhys factor is 30. That makes the band 0.74 eV wide at half its height in the cold, and 0.83 eV at 300 K. The two states' parabolas cross 0.82 eV up, which is the classical barrier to capture without light. Any error in HSE06's gap passes into these energies. This capture is at the level (+1/0), 4.10 eV above the valence-band top and 2.49 eV below the conduction-band bottom. That isn't among the levels above, since the state at a charge of +1 misses being stable by 0.47 eV where it comes nearest. In that state, with one unpaired electron and 57% of the atoms' spin on one Si, it has 2 O at 1.83 to 2.09 Å. Stiff modes rule the phonons' mean energy, and far softer ones the atoms' motion, so that Huang–Rhys factor can't be trusted. The hole is taken from its band's edge, though by this method it first traps itself in this crystal, by 0.97 eV, which would lower the zero-phonon line by as much. In our tests in GaN, this method's emission peaks were 0.15 to 0.9 eV too low.", "O₂ is taken as no richer than at 1000 K and 1 bar, and all else is at 0 K. With the Fermi level less than 2.47 eV above the valence-band top its energy is below zero, so it would form until it had pushed the Fermi level back.", "The size correction reaches 4.0 eV in the first supercell, so the energy at a charge of +4 and +3 is less sure. The charge −1 is stable by only 0.10 eV, which is within this method's error, so it may not be stable at all. Each charge's spin was chosen in PBEsol, at a k-point that splits degenerate levels, so a higher one may be the true one. Only its likeliest places were calculated, so a lower one may have been missed. Only the nearest neighbours are listed, so longer bonds may be left out. HSE06 often makes so wide a gap too narrow, by a few tenths of an eV or, in the widest, by over 2 eV, so levels may lie further from one edge or both than is given, and one just inside the true gap may be missed. The edges' error also passes into the formation energies of charged states, and of those with a shallow or localised carrier.", "The remaining notes are on the crystal's structure and ground state.", "The crystal lies 14 meV per atom above another structure of this formula, a measured one (COD 9005777) in space group P-1 too but with its atoms arranged differently."]}, "run_times": {"this_property": ["Our DFT code, r²SCAN single point (30 atoms, 32 k-points): 10 s on 16 vCPUs (AMD EPYC).", "Our DFT code, HSE06 single point with band energies (30 atoms, 18 k-points, bands at 6 k-points): 2.8 min on 16 vCPUs (AMD EPYC).", "Our DFT code, r²SCAN single point with band energies (30 atoms, 60 k-points, bands at 4 k-points): 13 s on 16 vCPUs (AMD EPYC).", "Our DFT code, r²SCAN DFPT Γ-point phonons, permittivity and Born charges with their ground state (30 atoms, 32 k-points, further k-points of its own for the field's response): 1.9 min on 16 vCPUs (AMD EPYC).", "pydefect, finite-size charge corrections, 125 runs: 2 to 4 s each on 4 vCPUs, summing to 5.0 min.", "Its runs, timed or not, include those on the perfect crystal, and any on an element, but not those behind its hull of competing phases."]}}